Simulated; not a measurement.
{"formula": "Zr5Zn", "space_group": "Cmmm", "property": "Bader charges", "method": {"name": "r²SCAN, with Bader's analysis of the density", "program": "our DFT code", "known_error": "In our tests on over 100 crystals, our DFT code's and VASP's mean charges of an element differed by 0.01 e in the median, and by about 0.3 e at most, in perchlorates, where our DFT code's match a calculation with all the electrons."}, "notes": ["Sites are numbered by element in the order of the structure's list, and are given only where an element's atoms differ by 0.05 e or more.", "A Bader charge is not an oxidation state: in a salt it's usually smaller, and in an alloy it also counts how the atoms share the space.", "Our own script averages the atoms' charges, and gives any maximum of the density on a bond between two like atoms of a non-metal or metalloid to those atoms.", "Electrons between the atoms, as in an electride, count as an atom's unless the density has a maximum there."], "caution": "The crystal's structure or ground state is in some doubt; see the notes after the results.", "values": {"mean_charges_e": {"Zr": 0.26, "Zn": -1.32}, "charges_of_unlike_sites_e": {"Zr1": 0.2, "Zr2": 0.36, "Zr3": 0.2}, "mean_basin_volumes_Å3": {"Zr": 21.2, "Zn": 23.0}}, "structure": {"cell": {"a": 4.426, "b": 13.385, "c": 4.356}, "sites": [["Zr", "2a", 0, 0, 0], ["Zr", "4i", 0, 0.3382, 0], ["Zr", "4j", 0, 0.1634, 0.5], ["Zn", "2c", 0.5, 0, 0.5]], "relaxed_in": "r²SCAN", "starting_structure": "a calculated one from the Alexandria database"}, "ground_state": {"method": "r²SCAN", "program": "our DFT code", "energy_above_hull_meV_per_atom": 63, "magnetic_order": "none"}, "notes_on_the_results": {"notes": ["The remaining notes are on the crystal's structure and ground state.", "Another structure of this formula, one from Alexandria in space group P4/mmm, lies 19 meV per atom below the crystal."]}, "run_times": {"this_property": ["Our DFT code, r²SCAN single point with Bader charges (6 atoms, 672 k-points): 34 s on 4 vCPUs (Intel Xeon)."]}}